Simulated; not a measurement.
{"formula": "BaNiSb", "space_group": "P2_13", "property": "optical response and colour of a metal", "method": {"name": "r²SCAN+rVV10", "program": "dft", "known_error": "In our tests on 21 metals, its reflectance near 633 nm missed the measured one by 4 percentage points in the median, but by 19 to 28 in copper, TiN and AuAl₂, and in an earlier test by 38 in VN."}, "notes": ["The spectrum is that of independent particles, without local fields or spin–orbit coupling. The free electrons' damping isn't calculated, but taken as 0.1 eV. The transitions between bands are smeared by 0.1 eV, and their lifetimes, which would smooth peaks and dips, are left out.", "A reflectance is a flat surface's at normal incidence, and the colour is that of its mirror reflection in daylight. They and ε are means over polarisations. The film is free-standing and has that mean ε, and the sunlight is AM1.5G. The sphere is far smaller than the wavelength, and a value for a range is a mean over photon energy. The dip is the lowest clear local minimum from 390 to 750 nm, and its place is only rough.", "The lowest plasmon is taken as the first energy at which ε₁ rises through zero with an ε₂ under 2, or under 5 if that zero is sharp. The strongest peak of energy loss can lie far higher. Over 8 eV ε₁ often grazes zero, so the plasmon can be many eV wide, and another zero could have counted. Its energy hasn't been tested against measurement."], "structure": {"cell": {"a": 6.871}, "sites": [["Ba", "4a", 0.1117, 0.1117, 0.1117], ["Ni", "4a", 0.8445, 0.8445, 0.8445], ["Sb", "4a", 0.4106, 0.4106, 0.4106]], "relaxed_in": "r²SCAN+rVV10", "starting_structure": "a calculated one from the Alexandria database"}, "values": {"unscreened_plasma_energy_of_free_electrons_eV": 1.52, "lowest_plasmon_eV": 11.39, "interband_onset_eV": null, "reflectance_percent": {"450 nm": 34, "550 nm": 42, "633 nm": 45, "650 nm": 47}, "permittivity_at_633_nm": {"ε1": -0.06, "ε2": 12}, "dip_in_reflectance": {"wavelength_nm": 410, "reflectance_percent": 26}, "interband_ε2": {"0.5 eV": 63, "0.75 eV": 8.5, "1 eV": 11, "1.25 eV": 19, "1.5 eV": 21, "2 eV": 12, "3 eV": 5.6, "5 eV": 6.2}, "plasmonic_quality_−ε1/ε2_at_633_nm": 0.0, "colour_CIELAB": {"L*": 71, "a*": 0, "b*": 11, "C*": 12}, "sunlight_absorbed_by_an_opaque_piece_percent": 55, "daylight_through_a_10_nm_film_percent": 41, "absorption_of_a_small_sphere_in_water_um2_per_um3": {"400 to 700 nm": 23, "700 to 1350 nm": 5.8}, "mean_interband_ε2_from_800_to_2500_nm": 19}, "ground_state": {"method": "r²SCAN+rVV10", "program": "dft", "energy_above_hull_meV_per_atom": 112, "magnetic_order": "none"}, "notes_on_the_results": {"notes": ["The mean ε₁ first rises through zero at 0.11 eV, but with an ε₂ of 136 that is too damped to count as a plasmon. The lowest zero that is sharp, or has little loss, is the plasmon at 11.39 eV.", "Up to 8 eV, the mean ε₂ of the transitions between bands has local peaks of 24 at 1.4 eV and 11 at 4.1 eV. It is already over 1 at 0.3 eV, the lowest energy that is looked at, so no onset is given. A clear window, in which it stays under 1 just above the plasmon, is looked for only where the plasmon lies under 5 eV.", "Between 0.5 and 5 eV, a small sphere of it in water absorbs with its most prominent peak at 4.40 eV, where its cross-section for each volume is 63 μm² per μm³ and ε is −0.96 + 6.4i. The sphere's plasmon needs ε₁ near −3.5 and a small ε₂."]}, "run_times": {"this_property": ["r²SCAN+rVV10 single point with independent-particle optics (12 atoms, 250 k-points, 217 bands, k·p interpolation between the k-points): 5.4 min on 4 vCPUs (Intel Xeon)."]}}